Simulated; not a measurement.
{"formula": "SiO2", "space_group": "P3_221", "property": "point defect", "of": {"defect": "S on O's site"}, "method": {"name": "r²SCAN supercell at one k-point, searched from several starting structures in PBEsol, corrected for its size, and set against HSE06's band edges", "program": "VASP 6.6.1, with our DFT code for the band edges and the permittivity, and pydefect 0.10.1 for the correction", "known_error": "This sort of defect wasn't checked systematically, but donors' levels deeper than 0.1 eV were 0.4 eV from measured ones on average, and anion vacancies' 0.6 eV; formation energies were 0.5 eV off for Schottky and Frenkel pairs, nearly all in halides, and a like calculation of neutral oxygen vacancies was 0.8 eV off."}, "notes": ["Charges from +4 to −2 were calculated, in a supercell of 72 atoms whose images lie 9.8 Å apart. There, at one mean-value k-point, away from Γ, VASP relaxed 33 defect structures with PBEsol, and then, with r²SCAN, the best at each charge that the defect held. A relaxation stops, often at its first step in the second functional, once it is predicted to gain under 4 meV more in the first or 8 meV in the second, and that gain is counted. One that runs out of steps may have up to 50 meV left. The size correction (after Kumagai and Oba) uses a static permittivity of 4.4 to 4.6 by axis.", "An electron that might trap itself beside it wasn't sought. Only the nearest neighbours are listed, so longer bonds may be left out.", "The remaining notes are on the crystal's structure and ground state.", "The gap in r²SCAN is typically 20 to 30% too narrow, by our tests."], "caution": "Some of these results are doubtful; see the notes after them.", "values": {"stable_charges": null, "transition_levels": null, "formation_energy_with_fermi_level_at_valence_band_top_eV": null, "formation_energy_with_fermi_level_in_mid_gap_eV": null}, "structure": {"cell": {"a": 4.923, "c": 5.418}, "sites": [["Si", "3a", 0.4693, 0, "2/3"], ["O", "6c", 0.1448, 0.7315, 0.5483]], "relaxed_in": "r²SCAN", "starting_structure": "a measured one from the Crystallography Open Database"}, "ground_state": {"method": "r²SCAN", "program": "our DFT code", "energy_above_hull_meV_per_atom": 0, "magnetic_order": "none"}, "notes_on_the_results": {"notes": ["The band edges are HSE06's, by our DFT code, 7.8 eV apart. Aligned by the mean electrostatic potential, HSE06's valence-band top lies 0.88 eV below r²SCAN's, and its conduction-band bottom 0.30 eV above r²SCAN's, whose gap is 6.60 eV with the supercell's settings. Unless it is said below, a deep level stays put while those edges move, so its depth changes by that edge's shift.", "The defect's levels aren't settled, since at a charge of −2 the whole cell rearranged. Started from the same rearrangement, the perfect supercell gains nothing that matters in PBEsol, so the rearrangement is the defect's own, and reaches too far for this cell.", "The study goes on without counting those runs of the defect, so none of the numbers below is settled. That leaves no calculated state at a charge of −2, though one there may be stable. It may lie far lower, so any formation energy below may be far too high, and any charge beyond those that were calculated is a guess. As the Fermi level rises through the gap, the defect's charge goes from +3 to +1, then 0. (+3/+1) lies 0.17 eV above the valence-band top and 7.61 eV below the conduction-band bottom. It takes more than one electron at once (negative U), and there the charge +2 lies 0.39 eV higher. (+1/0) lies 1.73 eV above the valence-band top and 6.05 eV below the conduction-band bottom.", "At a charge of 0, it has 2 Si at 2.08 Å, where O had 2 Si at 1.61 Å, and lies 0.6 Å off the site. At a charge of +1, with one unpaired electron and 73% of the atoms' spin on one S, it has 2 Si at 2.18 Å, where O had 2 Si at 1.61 Å, and lies 0.7 Å off the site. At a charge of +3, with one unpaired electron and 66% of the atoms' spin on one S, it has 1 O at 1.68 Å, where O had 2 Si at 1.61 Å, and lies 1.7 Å off the site, and one Si atom has moved 1.5 Å away from the defect's site.", "Formation energy, not settled: 0.98 eV with the Fermi level in mid-gap (−1.07 eV at the valence-band top and 0.98 eV at the conduction-band bottom), under the conditions of growth that favour the defect most, with chemical potentials, counted from the elements at 0 K, of 0.00 eV for S and −3.39 eV for O, in equilibrium with solid SiS₂ from the Materials Project. Where the energy is below zero, the defect would form until it had moved the Fermi level.", "At a charge of +1 the defect can capture an electron from the conduction-band bottom, which frees 6.05 eV. Its luminescence isn't settled, since its levels aren't, so these numbers are only for information. The atoms then move, by 1.9 amu^½ Å in mass-weighted distance, and give 1.09 eV to phonons, so the emission peaks at 4.96 eV. Of that relaxation, 0.38 eV is the correction for the cell's size, mostly for the ions' polarisation beyond it. The motion and its forces are only those within the cell. By the forces that set off that motion, the phonons' mean energy is 85 meV, and so the Huang–Rhys factor is 13. That makes the band 0.72 eV wide at half its height in the cold, and 0.75 eV at 300 K. The two states' parabolas cross 5.6 eV up, which is the classical barrier to capture without light. Any error in HSE06's gap passes into these energies.", "At a charge of +2 and −2 at least one starting structure didn't settle, or rearranged the whole cell, and is left out. That near the valence-band top, and at so high a charge, (+3/+1) may not lie in the gap at all, given the error of the correction for the cell's size.", "These further numbers aren't settled. A state at a charge of −2 isn't counted, since the whole cell rearranged. If it is counted, then by r²SCAN's own states, at +4, +3, +2, +1, 0 and −2, (0/−2) lies 0.20 eV below the conduction-band bottom."]}, "run_times": {"this_property": ["Our DFT code, r²SCAN single point (9 atoms, 5×5×5 k-mesh): 3 s on 4 vCPUs (AMD EPYC).", "Our DFT code, HSE06 single point with band energies (9 atoms, 4×4×4 k-mesh, bands at 3 k-points): 11 s on 16 vCPUs (AMD EPYC).", "Our DFT code, r²SCAN single point with band energies (9 atoms, 180 k-points, bands at 4 k-points): 4 s on 4 vCPUs (AMD EPYC).", "Our DFT code, r²SCAN DFPT Γ-point phonons, permittivity and Born charges with their ground state (9 atoms, 5×5×5 k-mesh, 5×5×5 k-mesh for the density and further k-points of its own for the field's response): 11 s on 16 vCPUs (AMD EPYC).", "pydefect, finite-size charge corrections, 37 runs: 2 to 3 s each on 4 vCPUs, summing to 83 s.", "Its runs, timed or not, include those on the perfect crystal, and any on an element, but not those behind its hull of competing phases."]}}